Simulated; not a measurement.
{"series": "Ions by the loss of py from MF4(py), in the gas", "what_changes": "the central atom, M", "about": "These values are gathered from the members' own records, and the series may have further members that aren't given here. A pair of members is compared in the methods that have both. The methods disagree on it if two put it in opposite orders, each by more than any stated margin, and it's otherwise too close to tell if one is within that margin. Signs are counted likewise. A percentage is null where the mean size is within the margin. Agreement between methods doesn't show that they're right.", "quantities": [{"quantity": "the threshold at 0 K of dissociative ionisation, in eV", "methods_and_checks": ["A threshold is the least energy that an electron has to bring for the parts at rest, with no barrier or resonance calculated, and a negative one means that the step gives out energy. Single points in PySCF, in a triple-zeta basis with diffuse functions (quadruple zeta for CCSD(T)), on ωB97X-D3(BJ) structures, with a shared spin–orbit shift and, unless the value is vertical, zero-point energy. A member may never have been made. Each ion has the lowest form that any start reached. Other isomers weren't searched for, and may lie lower. The check that follows covers only the members that are marked as within it. On 16 measured thresholds of dissociative ionisation (of halomethanes, three hydrides and three carbonyls), ωB97M-V is off by a mean of 0.25 eV (2.1%), which passes the limit of 3% that was set beforehand, as do its trends."], "members": [{"member": "e⁻ + TiF4(py) → TiF4⁺ + pyridine + 2 e⁻", "ωB97M-V": 15.22, "PBE0-D3(BJ)": 15.13, "r²SCAN-D4": 15.18, "B2GP-PLYP-D3(BJ)": 15.31}, {"member": "e⁻ + ZrF4(py) → ZrF4⁺ + pyridine + 2 e⁻", "ωB97M-V": 14.87, "PBE0-D3(BJ)": 14.66, "r²SCAN-D4": 14.5, "B2GP-PLYP-D3(BJ)": 15.17}, {"member": "e⁻ + HfF4(py) → HfF4⁺ + pyridine + 2 e⁻", "ωB97M-V": 15.17, "PBE0-D3(BJ)": 14.94, "r²SCAN-D4": 14.83, "B2GP-PLYP-D3(BJ)": 15.46}, {"member": "e⁻ + SiF4(py) → SiF4⁺ + pyridine + 2 e⁻", "ωB97M-V": 15.52, "PBE0-D3(BJ)": 15.35, "r²SCAN-D4": 15.15, "B2GP-PLYP-D3(BJ)": 15.73}, {"member": "e⁻ + GeF4(py) → GeF4⁺ + pyridine + 2 e⁻", "ωB97M-V": 15.5, "PBE0-D3(BJ)": 15.32, "r²SCAN-D4": 15.18, "B2GP-PLYP-D3(BJ)": 15.75}, {"member": "e⁻ + SnF4(py) → SnF4⁺ + pyridine + 2 e⁻", "ωB97M-V": 15.32, "PBE0-D3(BJ)": 15.12, "r²SCAN-D4": 14.98, "B2GP-PLYP-D3(BJ)": 15.59}], "agreement": {"margin": 0.05, "all methods": {"on_each_member's_sign": {"agree": 6, "disagree": 0}, "on_each_pair's_order": {"agree": 10, "disagree": 2, "too_close_to_tell": 3}}, "PBE0-D3(BJ) against ωB97M-V": {"on_each_member's_sign": {"agree": 6, "disagree": 0}, "on_each_pair's_order": {"agree": 12, "disagree": 0, "too_close_to_tell": 3}, "mean_difference": -0.18, "mean_absolute_difference_as_percent_of_the_mean_size": 1.2, "mean_absolute_difference_in_changes_between_members_as_percent_of_their_mean_size": 19.4}, "r²SCAN-D4 against ωB97M-V": {"on_each_member's_sign": {"agree": 6, "disagree": 0}, "on_each_pair's_order": {"agree": 10, "disagree": 1, "too_close_to_tell": 4}, "mean_difference": -0.297, "mean_absolute_difference_as_percent_of_the_mean_size": 1.9, "mean_absolute_difference_in_changes_between_members_as_percent_of_their_mean_size": 41.5}, "B2GP-PLYP-D3(BJ) against ωB97M-V": {"on_each_member's_sign": {"agree": 6, "disagree": 0}, "on_each_pair's_order": {"agree": 13, "disagree": 0, "too_close_to_tell": 2}, "mean_difference": 0.235, "mean_absolute_difference_as_percent_of_the_mean_size": 1.5, "mean_absolute_difference_in_changes_between_members_as_percent_of_their_mean_size": 30.2}}}, {"quantity": "the threshold at 0 K of dissociative attachment, with the electron on what remains, in eV", "methods_and_checks": ["A threshold is the least energy that an electron has to bring for the parts at rest, with no barrier or resonance calculated, and a negative one means that the step gives out energy. Single points in PySCF, in a triple-zeta basis with diffuse functions (quadruple zeta for CCSD(T)), on ωB97X-D3(BJ) structures, with a shared spin–orbit shift and, unless the value is vertical, zero-point energy. A member may never have been made. Each ion has the lowest form that any start reached. Other isomers weren't searched for, and may lie lower. Thresholds of attachment aren't checked against measurements."], "members": [{"member": "e⁻ + TiF4(py) → TiF4⁻ + pyridine", "ωB97M-V": -0.92, "PBE0-D3(BJ)": -0.75, "r²SCAN-D4": -0.29, "B2GP-PLYP-D3(BJ)": -0.73}, {"member": "e⁻ + ZrF4(py) → ZrF4⁻ + pyridine", "ωB97M-V": 0.51, "PBE0-D3(BJ)": 0.46, "r²SCAN-D4": 0.47, "B2GP-PLYP-D3(BJ)": 0.58}, {"member": "e⁻ + HfF4(py) → HfF4⁻ + pyridine", "ωB97M-V": 0.75, "PBE0-D3(BJ)": 0.66, "r²SCAN-D4": 0.68, "B2GP-PLYP-D3(BJ)": 0.8}, {"member": "e⁻ + SiF4(py) → SiF4⁻ + pyridine", "ωB97M-V": 0.76, "PBE0-D3(BJ)": 0.63, "r²SCAN-D4": 0.65, "B2GP-PLYP-D3(BJ)": 0.78}, {"member": "e⁻ + GeF4(py) → GeF4⁻ + pyridine", "ωB97M-V": -0.69, "PBE0-D3(BJ)": -0.7, "r²SCAN-D4": -0.68, "B2GP-PLYP-D3(BJ)": -0.55}, {"member": "e⁻ + SnF4(py) → SnF4⁻ + pyridine", "ωB97M-V": -1.18, "PBE0-D3(BJ)": -1.21, "r²SCAN-D4": -1.19, "B2GP-PLYP-D3(BJ)": -1.11}], "agreement": {"margin": 0.05, "all methods": {"on_each_member's_sign": {"agree": 6, "disagree": 0}, "on_each_pair's_order": {"agree": 13, "disagree": 1, "too_close_to_tell": 1}}, "PBE0-D3(BJ) against ωB97M-V": {"on_each_member's_sign": {"agree": 6, "disagree": 0}, "on_each_pair's_order": {"agree": 13, "disagree": 0, "too_close_to_tell": 2}, "mean_difference": -0.0233, "mean_absolute_difference_as_percent_of_the_mean_size": 10.0, "mean_absolute_difference_in_changes_between_members_as_percent_of_their_mean_size": 11.1}, "r²SCAN-D4 against ωB97M-V": {"on_each_member's_sign": {"agree": 6, "disagree": 0}, "on_each_pair's_order": {"agree": 13, "disagree": 1, "too_close_to_tell": 1}, "mean_difference": 0.0683, "mean_absolute_difference_as_percent_of_the_mean_size": 18.1, "mean_absolute_difference_in_changes_between_members_as_percent_of_their_mean_size": 25.0}, "B2GP-PLYP-D3(BJ) against ωB97M-V": {"on_each_member's_sign": {"agree": 6, "disagree": 0}, "on_each_pair's_order": {"agree": 14, "disagree": 0, "too_close_to_tell": 1}, "mean_difference": 0.09, "mean_absolute_difference_as_percent_of_the_mean_size": 11.2, "mean_absolute_difference_in_changes_between_members_as_percent_of_their_mean_size": 7.0}}}]}